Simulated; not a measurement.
{"subject": "A step of wet etching: the Ta–O bond of TaO(OH)₂–OTaO(OH)₂, attacked in water by OH⁻, with 6 further water molecules", "context": "The cluster is a free molecule that stands for one site of Ta₂O₅, with no lattice to hold it. A metal starts with at most four neighbours here, fewer than it has in many solids, and so may react far more easily than its film. Its levels include its uptake of water, which is taken to be fast, so they aren't like for like with a nonmetal's. It can take up only the case's own few waters, which it shares with any second metal, so it may still have too few. The etchant is met in TMAH, KOH and ammonia baths. Clusters and etchants are crossed systematically, so this needn't be a workable etch, and one step's rate isn't a film's etch rate.", "cluster_smiles": "[O]=[Ta]([OH])([OH])[O:2][Ta:1](=[O])([OH])[OH]", "etchant_smiles": "[OH-:3]", "numbered_atoms": "1 is the centre, 2 leaves it, and 3 or an atom like it attacks. Protons on N, O, S and halogens are free to move, so the names are of the starting forms.", "total_charge": -1, "method": {"search": "A learned potential (OrbMol-v2), with a correction for the solvent that we fitted to DFT, searched at random for the complexes, intermediates and saddles, with protons passing directly or by way of the other molecules. It kept only paths on which the named etchant breaks the named bond, though a water may bind the centre too, and which leave the cluster's other bonds whole. So an attack by another of the molecules, on another bond or on a capping group may be faster. It also left out structures with a further bridge to a metal, which can be much lower. Most of that search ran on a quicker network that we taught to copy the potential, which then refined the lowest. A second search tried more of the waters on each metal, and other ways of sharing them and their protons, at the minima and saddles of the likelier paths, and a third did so again at those that then seemed to decide the barrier. DFT converged those that seemed clearly lower, and ωB97M-V chose among them. B3LYP-D4 binds each of a metal's ligands about 10 kJ/mol more weakly than ωB97M-V. That, and its liking for H₃O⁺, were then allowed for in choosing those forms, the paths and the side wells. All structures are closed shells, so no path by way of radicals, or of the solid's own electrons and holes, was searched.", "structures_and_vibrations": "B3LYP-D4 in PySCF, in a C-PCM continuum of water with SMD's radii (but at least 2 Å for metals), then converged the lowest candidates, followed each saddle downhill to both its ends by relaxations in short steps, and gave the vibrations, by differences of its forces. Its basis is def2-SVP on H to F, and def2-TZVP on heavier atoms without the main groups' f functions, with diffuse functions on N, chalcogens and halogens. Every structure, vibration and energy here is from DFT or beyond. ", "energies": "Final energies are single points by PySCF, in the def2-TZVPD basis with density fitting, in SMD's continuum of water at 25 °C, with SMD18's radii for Br and I and at least 2 Å for each metal. Elements past Kr have def2's scalar-relativistic core potentials, and there is no other relativity, no spin–orbit coupling and no counterpoise correction. The second continuum is C-PCM, with 1.2 times the van der Waals radii (1.32 Å for H, and at least 2.4 Å for metals) and no surface tensions. The values in a vacuum are on the same structures. There most ions with two or more negative charges don't bind their last electrons, which only the basis holds in. CCSD(T) is a composite estimate of its basis limit in a vacuum, with ωB97M-V's solvation energy added: Hartree–Fock in quadruple zeta, MP2's correlation extrapolated from triple and quadruple zeta (both by PySCF), and Psi4's DLPNO-CCSD(T) less its local MP2 in triple zeta, with its normal cut-offs, but for a tight one on pairs and looser ones on triples. The bases are jun-cc-pV(n+d)Z for H, B to F and Al to Cl, cc-pwCVnZ for the d block, and aug-cc-pwCVnZ less its highest diffuse shell for the heavier p block, with core potentials from Cu on. The d block's outer cores and the heavier p block's d shells are correlated, and other cores are frozen. On 14 small reactions of ours, the local approximation was 0.014 eV (0.6% of their mean size) from canonical CCSD(T) on average, and at most 0.04 eV (3%), and bound every complex a little too weakly.", "charges_and_bond_orders": "Charges, Wiberg's bond orders (both in intrinsic atomic orbitals) and frontier levels are ωB97M-V's in SMD. Atoms are numbered by their lines in that point's own structure, and angles are in degrees.", "free_energies": "A free energy adds to each method's energy the zero-point and thermal terms of a rigid rotor and harmonic oscillator, with Grimme's free-rotor entropy for soft modes, at 1 mol/L. Each state is the lowest arrangement that was found for it, with no symmetry number or entropy of conformers, so values are for one bond. Changes of conformer and of hydrogen bonds, the moves of protons away from an intermediate's centre or within the reactants' and products' complexes, and a metal's uptake of water are all taken to be fast.", "barriers_and_rates": "The barrier is the largest rise in free energy along the path, from the separate reactants, their complex, or any intermediate that is reached before that rise's top. B3LYP-D4, with estimated thermal terms, judges which minima off the path are so reached. But where such a minimum seemed deep enough to raise the barrier, and its way in lay within about 30 kJ/mol of that top, ωB97M-V at 25 °C settles it for all methods. Every method's barrier is along the path that is lowest by ωB97M-V, which needn't be its own lowest. Rates are Eyring's, with no tunnelling or recrossing. The continuum is that of pure water at 25 °C at every temperature, which is a rough stand-in for a hot or concentrated bath, and its own entropy is counted in the energy. Bringing molecules together costs a gas's entropy here, so a barrier from the separate reactants probably grows too fast with temperature, by roughly 15 kJ/mol in 100 K, and these rates give no reliable activation energy."}, "known_errors": "These calculations missed their check against measurements, in every method. On 31 measured rates of molecules in water, ωB97M-V's barriers are 13 kJ/mol (17%) off on average, which is over a hundredfold in rate. It orders 49 of 53 clearly different pairs of molecules' rates rightly, but its differences are about as far off as the measured ones are large. Against 19 etch rates of Si, Ge and their compounds, each taken as one site's barrier, it's 27 kJ/mol (30%) off, and orders only 16 of 21 clear pairs rightly, so it doesn't predict selectivities. Its 22 activation energies are 30 kJ/mol (51%) too low on average. No molecule tested an oxidation, fluoride's attack on Si, or any bond of Si or Ge but Si–O, and nothing tested HfO₂, ZrO₂, a low-k film or any III–V compound but AlN. For metals, ωB97M-V's barriers are 15 kJ/mol (29%) too low on average for eight exchanges on dissolved Al and Ga. Against nine etch rates of metals' oxides they are 44 (54%) too low, and order only 8 of 14 clear pairs rightly. Water's own path also runs in such a bath, so a barrier above water's doesn't mean that this etchant slows the step. In our own tests, three new searches in place of the one, with an earlier and less thorough way of following them up, moved 102 barriers by 4 kJ/mol (6%) on average, 13 of them by over 10, and by at most 26. Converging and vibrating the structures again in a triple-zeta basis on every atom moved 21 smaller cases' barriers by 1.2 kJ/mol (1.4%) on average, and by at most 4. The forces leave out the grid's response. Adding it, on a finer grid, moved 34 structures' free energies by 0.3 kJ/mol on average (0.4% of a typical barrier), and by at most 3.", "separate_reactants": {"about": "The zero of every level is the cluster alone at 1 mol/L, and the etchant together with its waters at 1 mol/L, each in the continuum. Its metal has taken up no more water there, so the other levels include any that it then binds. The etchant's waters are arranged as in a further search, for forms with fewer hydrogen bonds, whose softer vibrations lower the free energy. ", "cluster": {"centre": "Ta6", "centre's_charge": 2.02, "centre's_neighbours": [{"atoms": "Ta6–O5", "group": "O(Ta), which leaves", "length_ang": 1.925, "bond_order": 0.86, "charge": -0.82, "hydrogen_bonds_accepted": 0}, {"atoms": "Ta6–O7", "group": "O", "length_ang": 1.758, "bond_order": 1.72, "charge": -0.82, "hydrogen_bonds_accepted": 0, "angle_from_the_leaving_atom": 108}, {"atoms": "Ta6–O8", "group": "OH", "length_ang": 1.923, "bond_order": 0.92, "charge": -0.82, "hydrogen_bonds_accepted": 0, "angle_from_the_leaving_atom": 110}, {"atoms": "Ta6–O9", "group": "OH", "length_ang": 1.923, "bond_order": 0.91, "charge": -0.82, "hydrogen_bonds_accepted": 0, "angle_from_the_leaving_atom": 110}], "highest_filled_eV": -11.182, "lowest_empty_eV": 0.544}, "etchant_with_its_waters": {"molecules": "OH⁻ + 6 H₂O", "highest_filled_eV": -10.06}}, "mechanism": "hydrolysis, in which the metal's uptake of water isn't counted as a step of its own", "lowest_path_found": [{"point": "the reactants' complex", "molecules": "Ta₂H₁₁O₁₁⁻ + 3 H₂O", "free_energy_at_25_C_kJ_per_mol": {"ωB97M-V": -153.0, "PBE0-D3(BJ)": -124.9, "r²SCAN-D4": -145.9, "LC-ωPBE-D3(BJ)": -148.4, "ωB97M-V in C-PCM": -215.1}, "energy_without_thermal_terms_by_ωB97M-V_kJ_per_mol": -247.8, "centre": "Ta6", "centre's_charge": 1.97, "centre's_neighbours": [{"atoms": "Ta6–O5", "group": "O(Ta), which leaves", "length_ang": 1.892, "bond_order": 0.99, "charge": -0.81, "hydrogen_bonds_accepted": 0}, {"atoms": "Ta6–O7", "group": "OH", "length_ang": 1.919, "bond_order": 0.96, "charge": -0.82, "hydrogen_bonds_accepted": 0, "angle_from_the_leaving_atom": 99}, {"atoms": "Ta6–O8", "group": "OH", "length_ang": 1.97, "bond_order": 0.82, "charge": -0.85, "hydrogen_bonds_accepted": 0, "angle_from_the_leaving_atom": 164}, {"atoms": "Ta6–O9", "group": "OH₂", "length_ang": 2.304, "bond_order": 0.28, "charge": -0.75, "hydrogen_bonds_accepted": 0, "angle_from_the_leaving_atom": 82}, {"atoms": "Ta6–O10", "group": "OH", "length_ang": 2.033, "bond_order": 0.67, "charge": -0.86, "hydrogen_bonds_accepted": 1, "angle_from_the_leaving_atom": 86}, {"atoms": "Ta6–O15", "group": "OH", "length_ang": 2.011, "bond_order": 0.7, "charge": -0.86, "hydrogen_bonds_accepted": 1, "angle_from_the_leaving_atom": 89}]}, {"point": "saddle 1", "what": "Between the two ends of its descents, Ta6–O5 breaks.", "unstable_mode_per_cm": "44i", "that_mode_mostly_changes": ["O5–Ta6"], "free_energy_at_25_C_kJ_per_mol": {"ωB97M-V": -94.5, "PBE0-D3(BJ)": -69.9, "r²SCAN-D4": -86.8, "LC-ωPBE-D3(BJ)": -88.6, "ωB97M-V in C-PCM": -145.5}, "energy_without_thermal_terms_by_ωB97M-V_kJ_per_mol": -192.9, "centre": "Ta6", "centre's_charge": 1.94, "centre's_neighbours": [{"atoms": "Ta6–O5", "group": "OH(Ta), which leaves", "length_ang": 3.096, "bond_order": 0.06, "charge": -0.85, "hydrogen_bonds_accepted": 1}, {"atoms": "Ta6–O7", "group": "OH", "length_ang": 2.005, "bond_order": 0.71, "charge": -0.85, "hydrogen_bonds_accepted": 1, "angle_from_the_leaving_atom": 82}, {"atoms": "Ta6–O8", "group": "OH", "length_ang": 2.018, "bond_order": 0.68, "charge": -0.84, "hydrogen_bonds_accepted": 1, "angle_from_the_leaving_atom": 77}, {"atoms": "Ta6–O9", "group": "OH", "length_ang": 2.046, "bond_order": 0.61, "charge": -0.85, "hydrogen_bonds_accepted": 1, "angle_from_the_leaving_atom": 71}, {"atoms": "Ta6–O10", "group": "O", "length_ang": 1.763, "bond_order": 1.71, "charge": -0.81, "hydrogen_bonds_accepted": 0, "angle_from_the_leaving_atom": 175}, {"atoms": "Ta6–O12", "group": "OH", "length_ang": 2.013, "bond_order": 0.69, "charge": -0.85, "hydrogen_bonds_accepted": 1, "angle_from_the_leaving_atom": 75}]}, {"point": "the products' complex", "molecules": "TaH₇O₆ + TaH₆O₆⁻ + 2 H₂O", "free_energy_at_25_C_kJ_per_mol": {"ωB97M-V": -117.8, "PBE0-D3(BJ)": -87.5, "r²SCAN-D4": -113.2, "LC-ωPBE-D3(BJ)": -112.8, "ωB97M-V in C-PCM": -169.0}, "energy_without_thermal_terms_by_ωB97M-V_kJ_per_mol": -209.5, "centre": "Ta6", "centre's_charge": 1.9, "centre's_neighbours": [{"atoms": "Ta6–O5", "group": "OH(Ta), which leaves", "length_ang": 4.775, "bond_order": 0, "charge": -0.84, "hydrogen_bonds_accepted": 1}, {"atoms": "Ta6–O7", "group": "OH", "length_ang": 1.991, "bond_order": 0.77, "charge": -0.88, "hydrogen_bonds_accepted": 0}, {"atoms": "Ta6–O8", "group": "OH", "length_ang": 1.992, "bond_order": 0.76, "charge": -0.88, "hydrogen_bonds_accepted": 0}, {"atoms": "Ta6–O9", "group": "OH", "length_ang": 2.025, "bond_order": 0.66, "charge": -0.83, "hydrogen_bonds_accepted": 1}, {"atoms": "Ta6–O10", "group": "O", "length_ang": 1.79, "bond_order": 1.58, "charge": -0.81, "hydrogen_bonds_accepted": 1}, {"atoms": "Ta6–O11", "group": "OH", "length_ang": 2.079, "bond_order": 0.56, "charge": -0.85, "hydrogen_bonds_accepted": 2}, {"atoms": "Ta6–O12", "group": "OH₂", "length_ang": 2.45, "bond_order": 0.2, "charge": -0.75, "hydrogen_bonds_accepted": 0}], "imaginary_modes_counted_as_real_per_cm": ["4i"]}], "barrier": {"at_25_C_kJ_per_mol": {"ωB97M-V": 58.5, "PBE0-D3(BJ)": 55.0, "r²SCAN-D4": 59.0, "LC-ωPBE-D3(BJ)": 59.8, "ωB97M-V in C-PCM": 69.6}, "range_over_the_methods_kJ_per_mol": 14.6, "that_range_as_percent_of_ωB97M-V's_barrier": 25, "by_ωB97M-V_it_runs": "from the reactants' complex to saddle 1", "its_parts_by_ωB97M-V_kJ_per_mol": {"energy_in_a_vacuum": 54.3, "the_continuum": 0.6, "zero_point_energy": 2.9, "thermal_enthalpy": -2.2, "minus_T_times_entropy": 2.8}, "the_same_rise_by_the_structures'_B3LYP-D4_kJ_per_mol": 52.4}, "rates": [{"celsius": 25, "barrier_by_ωB97M-V_kJ_per_mol": 58.5, "log10_of_the_rate_per_second_with_1_mol_per_L_of_etchant": {"ωB97M-V": 2.5, "PBE0-D3(BJ)": 3.2, "r²SCAN-D4": 2.5, "LC-ωPBE-D3(BJ)": 2.3, "ωB97M-V in C-PCM": 0.6}}, {"celsius": 80, "barrier_by_ωB97M-V_kJ_per_mol": 59.3, "log10_of_the_rate_per_second_with_1_mol_per_L_of_etchant": {"ωB97M-V": 4.1, "PBE0-D3(BJ)": 4.6, "r²SCAN-D4": 4.0, "LC-ωPBE-D3(BJ)": 3.9, "ωB97M-V in C-PCM": 2.5}}], "net_reaction": {"about": "That bond's reaction with the neutral reagent, between separate molecules in the continuum with no explicit water, each at 1 mol/L but for water, which is pure. Against eight measured equilibria, ωB97M-V's net reactions are 28 kJ/mol (109%) too favourable for the four in which HF replaces a borate's OH, and 6 (47%) off on average for the rest.", "smiles": "O + [O]=[Ta]([OH])([OH])[O][Ta](=[O])([OH])[OH] >> [O]=[Ta]([OH])([OH])[OH] + [O]=[Ta]([OH])([OH])[OH]", "free_energy_at_25_C_kJ_per_mol": {"ωB97M-V": 5.1, "PBE0-D3(BJ)": 6.6, "r²SCAN-D4": 5.2, "LC-ωPBE-D3(BJ)": 6.6, "CCSD(T)": 13.6, "ωB97M-V in C-PCM": 5.5}, "energy_without_thermal_terms_by_ωB97M-V_kJ_per_mol": 28.0}, "starts_in_the_search": 9826, "series": ["MO(OH)₂–OMO(OH)₂, in which what changes is the element M", "TaO(OH)₂–OTaO(OH)₂ with each etchant"], "structures_ang": {"the separate cluster": ["O -0.142 1.440 -2.378", "Ta -0.532 1.682 -0.681", "O -2.404 2.093 -0.513", "O 0.510 3.146 0.005", "O -0.118 0.062 0.274", "Ta 0.558 -1.716 0.570", "O 1.246 -2.305 -0.937", "O -0.866 -2.887 1.118", "O 1.922 -1.690 1.924", "H -3.028 2.115 -1.255", "H 1.171 3.635 -0.509", "H -1.169 -3.655 0.610", "H 2.852 -1.922 1.772"], "the reactants' complex": ["O 0.938 0.362 2.642", "Ta 0.936 -1.174 1.332", "O -1.389 -1.176 2.085", "O 2.626 -0.991 0.770", "O 0.044 -0.054 -0.045", "Ta -1.251 0.445 -1.331", "O -0.987 2.345 -1.297", "O -2.737 0.422 -2.625", "O -1.570 -1.834 -1.429", "O -2.599 0.292 0.183", "O 0.262 -2.713 0.131", "O 1.584 2.990 -0.821", "O 1.826 2.808 1.916", "O 2.645 0.522 -1.690", "O 0.106 0.078 -2.769", "O 1.147 -2.539 2.767", "H -1.935 -0.664 1.423", "H 1.485 1.915 2.196", "H -3.375 -0.266 -2.856", "H -0.866 -2.286 -0.842", "H -3.537 0.189 -0.029", "H 2.657 -0.010 -0.864", "H 1.791 0.293 -2.125", "H 1.670 2.954 0.163", "H -1.469 -2.205 -2.318", "H 1.259 3.446 2.374", "H -0.130 0.162 -3.703", "H 0.142 0.469 3.183", "H 0.166 -3.584 0.541", "H -0.058 2.675 -1.122", "H -1.786 -2.060 2.122", "H 0.384 -2.976 3.170", "H 2.021 2.163 -1.132"], "saddle 1": ["O 1.891 -1.205 2.845", "Ta 0.359 -0.541 2.236", "O 3.190 -1.168 -0.772", "O 1.118 1.506 1.853", "O 0.662 -0.625 0.251", "Ta 0.338 1.484 -1.992", "O -0.876 0.082 -2.754", "O -1.119 1.967 -0.682", "O 1.583 2.233 -0.552", "O 0.268 2.775 -3.191", "O -1.045 -2.158 -1.208", "O 1.920 0.372 -2.554", "O -2.956 -1.819 0.651", "O -0.254 0.354 3.915", "O -1.640 0.458 1.428", "O -0.736 -2.158 2.381", "H 2.814 -0.644 -1.528", "H 0.780 2.249 2.373", "H -1.163 2.890 -0.391", "H 1.309 1.825 0.899", "H -1.692 0.387 -3.178", "H -1.116 -1.454 -1.896", "H -0.390 -1.735 -0.596", "H -1.466 1.030 0.626", "H 1.569 -0.891 -0.020", "H -2.382 -2.008 -0.141", "H -3.860 -2.074 0.417", "H -1.026 0.935 3.861", "H 3.262 -2.076 -1.101", "H -2.275 -0.234 1.130", "H 2.530 2.267 -0.754", "H -1.609 -2.193 1.942", "H 2.009 0.170 -3.498"], "the products' complex": ["O 3.297 -1.827 1.816", "Ta 1.474 -2.128 1.076", "O 0.880 -2.632 2.882", "O 0.921 -0.106 1.833", "O 2.146 -1.084 -0.510", "Ta -1.610 1.865 -0.581", "O -1.352 3.834 -0.729", "O -3.297 1.912 -1.640", "O 0.328 1.543 -0.089", "O -2.275 1.821 1.080", "O -1.580 -0.158 -1.060", "O -0.573 1.943 -2.800", "O -1.459 0.160 3.041", "O -0.254 -2.094 0.220", "O 0.557 -0.547 -2.699", "O 1.847 -3.955 0.512", "H 0.858 -2.055 3.658", "H 0.093 -0.075 2.387", "H -3.283 1.717 -2.588", "H 0.959 1.321 -0.788", "H 0.734 0.552 1.089", "H -1.117 4.259 -1.565", "H -2.420 -0.490 -1.408", "H 0.010 2.704 -2.946", "H 2.975 -0.590 -0.465", "H -1.813 0.798 2.363", "H -1.455 0.651 3.876", "H 4.021 -1.363 1.375", "H -0.775 -1.378 -0.237", "H 1.230 -0.710 -1.993", "H -0.284 -0.569 -2.182", "H 1.217 -4.459 -0.024", "H -0.001 1.141 -2.906"]}, "run_times": ["search by a learned potential (OrbMol-v2) plus a model of solvation (33 atoms): 889 s on 32 vCPUs (AMD EPYC).", "convergence of saddles, with the descents to their ends, by B3LYP-D4 in C-PCM water, in PySCF, 2 runs (33 atoms): 1,130 to 1,635 s each on 16 vCPUs (AMD EPYC, Intel Xeon).", "relaxation of the lowest candidates by B3LYP-D4 in C-PCM water, in PySCF, 5 runs (33 atoms): 891 to 1,214 s each on 16 vCPUs (AMD EPYC, Intel Xeon).", "search by a learned potential (OrbMol-v2) plus a model of solvation, 5 runs (13 to 33 atoms): 181 to 886 s each on 16 vCPUs (AMD EPYC, Intel Xeon).", "vibrations by B3LYP-D4 in C-PCM water, in PySCF, 3 runs (33 atoms): 1,586 to 2,448 s each on 32 vCPUs (AMD EPYC).", "def2-TZVPD single points in PySCF, in four functionals in SMD water, and in ωB97M-V also in C-PCM and a vacuum, 5 runs (33 atoms): 1,556 to 1,760 s each on 8 vCPUs (AMD EPYC, Intel Xeon).", "relaxation of the lowest candidates by B3LYP-D4 in C-PCM water, in PySCF (13 atoms): 449 s on 8 vCPUs (AMD EPYC).", "vibrations by B3LYP-D4 in C-PCM water, in PySCF, 2 runs (13 to 20 atoms): 232 to 323 s each on 16 vCPUs (AMD EPYC).", "relaxation of the lowest candidates by B3LYP-D4 in C-PCM water, in PySCF, 3 runs (3 to 20 atoms): 17 to 267 s each on 4 vCPUs (AMD EPYC).", "search by a learned potential (OrbMol-v2) plus a model of solvation, 2 runs (3 to 8 atoms): 10 to 170 s each on 4 vCPUs (AMD EPYC).", "vibrations by B3LYP-D4 in C-PCM water, in PySCF, 2 runs (3 to 8 atoms): 7 to 147 s each on 4 vCPUs (AMD EPYC).", "def2-TZVPD single points in PySCF, in four functionals in SMD water, and in ωB97M-V also in C-PCM and a vacuum, 4 runs (3 to 20 atoms): 18 to 359 s each on 4 vCPUs (AMD EPYC)."]}